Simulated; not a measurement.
{"formula": "Sc3Rh4Al", "space_group": "R-3m", "property": "orbital make-up of the electronic states", "method": {"name": "r²SCAN, with Löwdin's projections of the states", "program": "our DFT code", "known_error": "In our tests on 61 crystals, our DFT code and VASP agreed within 0.05 eV on a centre and 1 point on a share nine times in ten, but another choice of orbitals often changes a share by 10 to 60% of itself, and typically moves a centre by 0.1 eV, or by 0.3 for an early metal's d and 0.7 for a metal's p."}, "notes": ["Our DFT code projects the states on free atoms' orbitals, made orthogonal by Löwdin's method, and our own script averages over energy, so counts and shares are approximate.", "A shell's centre is the mean energy of the middle 80% of its filled states, over all its element's atoms, and its marks are the means around their 10% and 90% points. Its count includes its share of the bonds, so a formally empty shell has one too.", "Energies are from the Fermi level, and states are counted down to −12 eV, or −17 for Sc 3d and Al 3p. A shell may have gaps between its marks, so its centre is a mean and needn't be a level. Weight in a distant band can pull a mark far out, and the centre too.", "Densities of states are of both spins, and are converged to about 5%, except beside narrow peaks and in dips. Those at the Fermi level are averaged over about 0.1 eV, so beside a steep edge they take in its tail.", "The rest of the states lies in shells that aren't named, such as most elements' outer s, or in no orbital, as between the atoms. Most metals' empty p shells aren't projected on, so their neighbours' counts and shares take in part of that weight.", "The d shell of Sc is wide enough to take in part of the neighbours' states, so its weight in the filled states and at the Fermi level can be too high."], "values": {"filled_shells": {"Sc 3d": {"electrons_per_atom": 1.8, "centre_eV": -2.87, "lower_mark_eV": -4.6, "upper_mark_eV": -0.7}, "Rh 4d": {"electrons_per_atom": 8.4, "centre_eV": -3.01, "lower_mark_eV": -4.4, "upper_mark_eV": -1.8}, "Al 3p": {"electrons_per_atom": 2.2, "centre_eV": -3.59, "lower_mark_eV": -5.2, "upper_mark_eV": -0.8}}, "states_at_the_fermi_level_per_eV_per_atom": 0.18, "mean_states_per_eV_per_atom_in_ranges_from_the_fermi_level": {"−1.5 to 0 eV": 0.36, "−0.3 to 0 eV": 0.2, "0 to 0.3 eV": 0.26, "0 to 1.5 eV": 0.61}, "shares_at_the_fermi_level_percent": {"Sc 3d": 37, "Rh 4d": 26, "Al 3p": 18, "the rest": 19}, "states_at_the_fermi_level_per_eV_per_atom_of_its_element": {"Sc 3d": 0.17, "Rh 4d": 0.092, "Al 3p": 0.25}}, "structure": {"cell": {"a": 4.457, "c": 21.842}, "sites": [["Sc", "3a", 0, 0, 0], ["Sc", "6c", 0, 0, 0.2463], ["Rh", "6c", 0, 0, 0.126], ["Rh", "6c", 0, 0, 0.377], ["Al", "3b", 0, 0, 0.5]], "relaxed_in": "r²SCAN", "starting_structure": "a calculated one from the Alexandria database"}, "ground_state": {"method": "r²SCAN", "program": "our DFT code", "energy_above_hull_meV_per_atom": 21, "magnetic_order": "none"}, "notes_on_the_results": {"notes": ["Within 1.5 eV of the Fermi level the density of states, per eV and atom and averaged over about 0.1 eV, is highest (0.85) at +1.15 eV. Within 1.5 eV of the Fermi level it is lowest (0.16) at −0.05 eV."]}, "run_times": {"this_property": ["Our DFT code, r²SCAN single point with density of states (8 atoms, 9×9×9 k-mesh, 17×17×17 k-mesh for the density of states): 27 s on 16 vCPUs (AMD EPYC)."]}}